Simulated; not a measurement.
{"formula": "RhF4", "space_group": "Fdd2", "property": "effective masses", "method": {"name": "r²SCAN without spin–orbit coupling or phonons, as the bare bands' conductivity masses, averaged over each edge's carriers at 300 K", "program": "The DFT code and BoltzTraP2 26.3.1", "known_error": "We have no test on magnets or on bands as narrow as its electrons' and holes', whose masses depend strongly on the functional, and whose real carriers often hop as small polarons."}, "notes": ["A carrier's mass is the harmonic mean over directions.", "The distance to the next band is the least at one k-point, among the states within 0.1 eV of the edge.", "A density-of-states mass is that of one band with both spins which would hold as many carriers.", "The moments are held in their order, which a real crystal may have lost at 300 K. Another order, even of nearly the same energy, can halve or double a heavy mass.", "Coordinates of k are in the reciprocal axes of the conventional cell.", "The remaining notes are on the crystal's structure and ground state.", "r²SCAN can choose the wrong magnetic order, or give one to a crystal that really has none."], "caution": "Some of these results are doubtful; see the notes after them.", "values": {"electron_mass_mₑ": 5.8, "electron_masses_by_direction_mₑ": {"along b": 4.8, "along a": 5.4, "along c": 8.2}, "electron_density_of_states_mass_mₑ": 3.3, "effective_density_of_conduction_states_at_300_K_per_cm3": 1.5e+20, "conduction_bottom_at": "Γ", "distance_to_the_next_conduction_band_of_its_spin_eV": 0.22, "distance_to_the_conduction_bottom_of_the_other_spin_eV": 1.45, "hole_mass_mₑ": 8.5, "hole_masses_by_direction_mₑ": {"along a": 5.9, "along b": 7.9, "along c": 18}, "hole_density_of_states_mass_mₑ": 7.6, "effective_density_of_valence_states_at_300_K_per_cm3": 5.3e+20, "valence_top_at": "near k = (0.91, 0, 0)", "distance_to_the_next_valence_band_of_its_spin_eV": 0.0, "distance_to_the_valence_top_of_the_other_spin_eV": 0.32}, "structure": {"cell": {"a": 9.084, "b": 9.532, "c": 5.805}, "sites": [["Rh", "8a", 0, 0, 0], ["F", "16b", 0.1205, 0.0836, 0.2537], ["F", "16b", 0.1204, 0.0841, 0.789]], "relaxed_in": "r²SCAN", "starting_structure": "a calculated one from the Open Quantum Materials Database"}, "ground_state": {"method": "r²SCAN", "program": "dft", "energy_above_hull_meV_per_atom": 0, "magnetic_order": "ferromagnetic"}, "notes_on_the_results": {"notes": ["The gap of these bands, 0.19 eV, is well under HSE06's, 1.88, so their edges may be other states than the real ones, or have other shapes.", "The remaining notes are on the crystal's structure and ground state.", "Without a U, the gap in r²SCAN of a compound with moments on an open d shell can be several times too narrow.", "The ground state leaves out spin–orbit coupling, which is strong on Rh, and can change or remove the moments, and with them the order and any gap."]}, "run_times": {"this_property": ["r²SCAN single point with band energies, 5 runs (10 atoms, 384 k-points, spin-polarised): from 12 s (bands at 95 k-points) to 33 s (bands at 320 k-points) on 16 vCPUs (AMD EPYC), summing to 1.8 min.", "BoltzTraP2, band interpolation and Boltzmann transport (10 atoms, 8 bands, 479 irreducible k-points): 8 s on 4 vCPUs (AMD EPYC).", "Together these used 29 vCPU-minutes."]}}